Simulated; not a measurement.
{"formula": "Cs3Cr2Br9", "space_group": "P6_3/mmc", "property": "a calculation that gave no result", "of": {"calculation": "magnetocrystalline anisotropy", "settings": {"functional": "r2SCAN", "self-consistent": false}}, "method": {"name": "magnetocrystalline anisotropy, for the crystal as relaxed in r²SCAN+U+rVV10 (U = 1 eV on Cr)", "program": "dft"}, "notes": ["The remaining notes are on the crystal's structure and ground state.", "In our tests on five chlorides and bromides, the gap in r²SCAN with a U was up to 1.5 eV too narrow.", "r²SCAN+U+rVV10 can choose the wrong magnetic order, or give one to a crystal that really has none."], "structure": {"cell": {"a": 7.481, "c": 18.653}, "sites": [["Cs", "2b", 0, 0, 0.25], ["Cs", "4f", "1/3", "2/3", 0.076], ["Cr", "4f", "1/3", "2/3", 0.6605], ["Br", "6h", 0.5124, 0.0248, 0.25], ["Br", "12k", 0.174, 0.348, 0.5895]], "relaxed_in": "r²SCAN+U+rVV10 (U = 1 eV on Cr)", "starting_structure": "a measured one from the Crystallography Open Database"}, "ground_state": {"method": "r²SCAN+U+rVV10", "program": "dft", "energy_above_hull_meV_per_atom": 0, "magnetic_order": "antiferromagnetic"}, "notes_on_the_results": {"notes": ["The anisotropy is not settled, since the spins' response to spin–orbit coupling comes out unstable. An unstable response may be the method's fault, or the calculated collinear order may be no minimum."]}, "run_times": {"this_calculation": ["r²SCAN single point with force-theorem magnetic anisotropy, stopped by an error, 3 runs (56 atoms, 6 k-points, spin-polarised): 7.0 to 9.0 min each on 16 vCPUs (AMD EPYC), summing to 23 min."]}}